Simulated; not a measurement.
{"formula": "Na2ZrSi2O7", "space_group": "P-1", "property": "band gap under pressure", "method": {"name": "r²SCAN, from cells of slightly less and more volume with the shape and atoms relaxed, at 0 K", "program": "dft", "known_error": "In our tests of r²SCAN on nine mostly stiff crystals without moments, the gap's dE/d ln V was on average 1.0 eV from the measured one and its dE/dP 7 meV per GPa, though a soft crystal's error per GPa can be many times that."}, "notes": ["The remaining notes are on the crystal's structure and ground state.", "The gap in r²SCAN is typically 20 to 30% too narrow, by our tests."], "structure": {"cell": {"a": 5.436, "b": 6.579, "c": 8.836, "alpha": 71.28, "beta": 87.13, "gamma": 85.51}, "sites": [["Na", "2i", 0.2426, 0.382, 0.1009], ["Na", "2i", 0.2624, 0.153, 0.5052], ["Zr", "2i", 0.2824, 0.791, 0.2714], ["Si", "2i", 0.1806, 0.5618, 0.664], ["Si", "2i", 0.2737, 0.8509, 0.8542], ["O", "2i", 0.0327, 0.0083, 0.7943], ["O", "2i", 0.1036, 0.5042, 0.3235], ["O", "2i", 0.215, 0.6156, 0.8339], ["O", "2i", 0.2084, 0.7801, 0.5137], ["O", "2i", 0.3358, 0.7812, 0.0412], ["O", "2i", 0.3817, 0.3719, 0.6607], ["O", "2i", 0.4781, 0.0691, 0.2521]], "relaxed_in": "r²SCAN", "starting_structure": "a measured one from the Crystallography Open Database"}, "values": {"gap_slope_with_pressure_meV_per_GPa": null, "gap_slope_with_log_volume_eV": null, "least_direct_gap_slope_with_log_volume_eV": null, "hydrostatic_bulk_modulus_GPa": null}, "ground_state": {"method": "r²SCAN", "program": "dft", "energy_above_hull_meV_per_atom": 0, "band_gap_eV": 5.42, "magnetic_order": "none"}, "notes_on_the_results": {"notes": ["Under pressure the cell's shape doesn't follow smoothly, so the numbers that follow may be far off, and don't count as results. With 2% less and more volume (steps of 0.02 in ln V), and the shape and atoms relaxed, the pressure changes by +1.31 and −0.96 GPa, which is a bulk modulus of 56.8 GPa. Each 1% of volume changes a by 0.40%, b by 0.18% and c by 0.52%, and the angles too. The r²SCAN gap changes by +113 meV when squeezed and by −107 meV when stretched, so dE/d ln V is −5.49 eV and dE/dP is 96.8 meV per GPa. The gap stays direct, so the least direct gap has nearly the same slope."]}, "run_times": {"this_property": ["r²SCAN relaxation in a fixed cell, 11 runs (24 atoms, 144 k-points): from 31 s (4 steps) to 58 s (6 steps) on 16 vCPUs (AMD EPYC), summing to 8.7 min.", "r²SCAN single point with band energies, 3 runs (24 atoms, 45 k-points, bands at 82 k-points): 15 to 16 s each on 16 vCPUs (AMD EPYC), summing to 47 s.", "Together these used 2.5 vCPU-hours."]}}